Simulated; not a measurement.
{"formula": "C17H15NO", "space_group": "P-1", "property": "spin–orbit splittings at the band edges", "method": {"name": "r²SCAN with spin–orbit coupling", "program": "dft", "known_error": "In our tests on 11 semiconductors with no atom heavier than tellurium, r²SCAN's split-off energies were typically 5% under the measured ones (in Carrier and Wei, arXiv:cond-mat/0403409), while its gaps are usually too narrow, and its spin splittings have had only one test against measurement (Sakano et al., arXiv:1205.3005)."}, "notes": ["The bands, and so the gap, were made self-consistent with spin–orbit coupling, with no atom moved.", "The crystal has an inversion, which with time reversal keeps every level twofold, so no band's spins are split.", "Coordinates of k are in the reciprocal axes of the conventional cell.", "The remaining notes are on the crystal's structure and ground state.", "In a crystal of molecules, the gap in r²SCAN+rVV10 was typically 35 to 45% narrower than by G₀W₀ in our tests."], "values": {"r²SCAN_gap_without_the_coupling_eV": 3.08, "r²SCAN_gap_with_the_coupling_eV": 3.08, "valence_top_at": "near k = (−0.33, 0.13, 0.33)", "conduction_bottom_at": "zone-boundary point k = (0, 0.5, 0)", "valence_spin_splitting_meV": 0, "valence_spin_splitting_coefficient_α_eV_Å": 0, "conduction_spin_splitting_meV": 0, "conduction_spin_splitting_coefficient_α_eV_Å": 0}, "structure": {"cell": {"a": 7.135, "b": 7.53, "c": 11.716, "alpha": 86.14, "beta": 76.63, "gamma": 84.79}, "sites": [["C", "2i", 0.0254, 0.4234, 0.3445], ["C", "2i", 0.0217, 0.9002, 0.7482], ["C", "2i", 0.0477, 0.6791, 0.06], ["C", "2i", 0.0576, 0.0685, 0.7953], ["C", "2i", 0.0682, 0.8497, 0.1153], ["C", "2i", 0.1543, 0.1316, 0.277], ["C", "2i", 0.1519, 0.6079, 0.6778], ["C", "2i", 0.1779, 0.2928, 0.3215], ["C", "2i", 0.1743, 0.767, 0.7243], ["C", "2i", 0.2414, 0.1454, 0.737], ["C", "2i", 0.2545, 0.6164, -0.0003], ["C", "2i", 0.2998, 0.1455, 0.614], ["C", "2i", 0.3634, 0.7809, 0.9906], ["C", "2i", 0.3615, 0.2186, 0.7976], ["C", "2i", 0.4151, 0.7066, 0.3844], ["C", "2i", 0.4699, 0.7067, 0.2626], ["C", "2i", 0.469, 0.2179, 0.5544], ["H", "2i", 0.0245, 0.4175, 0.8751], ["H", "2i", 0.042, 0.549, 0.3798], ["H", "2i", 0.0387, 0.2913, 1.006], ["H", "2i", 0.2105, 0.0882, 0.5648], ["H", "2i", 0.2735, 0.0297, 0.263], ["H", "2i", 0.2723, 0.508, 0.6589], ["H", "2i", 0.2701, 0.565, 0.913], ["H", "2i", 0.3164, 0.3159, 0.3386], ["H", "2i", 0.3047, 0.0221, 0.0707], ["H", "2i", 0.3124, 0.7905, 0.7423], ["H", "2i", 0.2834, 0.6499, 0.4321], ["H", "2i", 0.3186, 0.5122, 0.0522], ["H", "2i", 0.325, 0.2152, 0.8926], ["H", "2i", 0.3797, 0.6488, 0.2144], ["H", "2i", 0.512, 0.215, 0.4596], ["O", "2i", 0.4696, 0.2023, 0.0641], ["N", "2i", 0.2476, 0.9072, 0.0572]], "relaxed_in": "r²SCAN+rVV10", "starting_structure": "a measured one from the Crystallography Open Database"}, "ground_state": {"method": "r²SCAN+rVV10", "program": "dft", "energy_above_hull_meV_per_atom": 156, "magnetic_order": "none"}, "notes_on_the_results": {"notes": ["Without the coupling, neither edge is a threefold level that lies clear of the other bands, so no split-off energy is given.", "The remaining notes are on the crystal's structure and ground state.", "Its volume ends 8% smaller than in the measured structure from which it began. The calculation leaves out thermal and zero-point expansion."]}, "run_times": {"this_property": ["r²SCAN single point, 2 runs (68 atoms): 10 s (18 k-points) and 35 s (80 k-points) on 16 vCPUs (Intel Xeon).", "r²SCAN single point with band energies, 3 runs (68 atoms, 18 k-points): from 10 s (bands at 45 k-points) to 58 s (bands at 95 k-points) on 16 vCPUs, summing to 1.7 min.", "r²SCAN+SOC single point with band energies (68 atoms, 18 k-points, with a search for the band edges over many further k-points): 17 s on 16 vCPUs (AMD EPYC).", "Together these used 44 vCPU-minutes."]}}